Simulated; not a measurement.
{"formula": "LaNiRh4Sn2", "space_group": "R-3m", "property": "altermagnetism and spin splitting", "method": {"name": "r²SCAN", "program": "dft", "known_error": "Its classing of a given order agreed with a second analysis for all 137 antiferromagnets in our tests, so it is as sure as the calculated order and structure."}, "notes": ["The values leave out spin–orbit coupling.", "The remaining notes are on the crystal's structure and ground state.", "r²SCAN can give a metal moments that are too large, or that the real one lacks, and can choose the wrong order."], "structure": {"cell": {"a": 4.396, "c": 25.546}, "sites": [["La", "3a", 0, 0, 0], ["Ni", "3b", 0, 0, 0.5], ["Rh", "6c", 0, 0, 0.1321], ["Rh", "6c", 0, 0, 0.4026], ["Sn", "6c", 0, 0, 0.2366]], "relaxed_in": "r²SCAN", "starting_structure": "a calculated one from the Alexandria database"}, "values": {"is_altermagnet": false, "largest_spin_moment_within_a_sphere_μB": 0.88}, "ground_state": {"method": "r²SCAN", "program": "dft", "energy_above_hull_meV_per_atom": 64, "magnetic_order": "antiferromagnetic"}, "notes_on_the_results": {"notes": ["In the calculated order, spins are parallel out to 8.79 Å, and opposed in all of the Ni–Ni pairs at 8.89 Å and in all at 9.91 Å. The real crystal's pattern can be another.", "It isn't an altermagnet, since a translation takes one spin's atoms to the other's, which makes the two spins' bands the same at every k-point. None of the orders that were searched is one."]}}